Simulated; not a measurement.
{"formula": "BaLaZnNbO6", "space_group": "P1", "property": "lattice thermal conductivity", "of": {"temperature_K": 600}, "method": {"name": "the phonons' Boltzmann equation with three-phonon, four-phonon and isotope scattering, and wave-like tunnelling between branches, on forces from r²SCAN", "program": "The DFT code, phono3py 4.13 and FourPhonon 1.3, with our own scripts for the force constants", "known_error": "In our tests near 300 K, some in PBEsol, crystals that were too anharmonic for this method or had imaginary modes came out at 0.3 to 4 times the measured value."}, "notes": ["The crystal is taken as perfectly ordered, and any mixing of its elements on one kind of site, as in a solid solution, would usually lower the conductivity, and greatly if their masses differ widely.", "An element's sites are numbered in the order in which the structure lists them.", "Wavevectors q are in the reciprocal axes of the conventional cell.", "The remaining notes are on the crystal's structure and ground state.", "In a wide-gap oxide of Ti, V, Nb, Ta, Mo or W, the gap in r²SCAN is typically 0 to 15% below the measured edge of absorption, by our tests."], "caution": "Some of these results are doubtful; see the notes after them.", "values": {"conductivity_W_per_m_K": null}, "structure": {"cell": {"a": 5.718, "b": 5.698, "c": 5.699, "alpha": 90.37, "beta": 119.58, "gamma": 119.59}, "sites": [["Ba", "1a", 0, 0, 0], ["La", "1a", 0.0017, 0.5115, 0.4882], ["Zn", "1a", 0.501, 0.252, 0.7488], ["Nb", "1a", 0.5011, 0.7489, 0.2511], ["O", "1a", 0.0156, 0.5226, 0.0445], ["O", "1a", 0.464, 0.537, 0.5268], ["O", "1a", 0.4663, 0.9262, 0.951], ["O", "1a", 0.5001, 0.4632, 0.0548], ["O", "1a", 0.5777, 0.079, 0.4828], ["O", "1a", 0.9879, 0.955, 0.4862]], "relaxed_in": "r²SCAN", "starting_structure": "a calculated one from the Alexandria database"}, "ground_state": {"method": "r²SCAN", "program": "dft", "energy_above_hull_meV_per_atom": 42, "magnetic_order": "none"}, "notes_on_the_results": {"notes": ["The conductivity isn't settled, since at 600 K the calculated widths of its phonons are on average 11.7% of their frequencies, and we trust this perturbation theory only up to 8%. The fitted force constants give no imaginary phonon.", "The solution itself came to 1.42 W/(m K), as a mean over directions. That and the figures below may be far off, and count as no values. In our tests, crystals that were too anharmonic mostly came out at 0.4 to 0.9 times their measured conductivities, but CuI at 4 times. The force constants were fitted to the forces in 296 randomly displaced supercells, with Born charges found by perturbation theory with r²SCAN.", "By direction, the solution came to 1.50 W/(m K) along a, 1.37 along b and 1.39 along c, and its principal values are 1.32, 1.40 and 1.52. The lowest lies 28° from the normal to a and c.", "The heat capacity is 2.96 MJ/(m³ K). In displacements as large as classical thermal motion's, the cubic forces are 21% of the harmonic ones. The strongest bonds set that figure, which says little of a loosely held atom. Over all the modes, most of which carry little heat, the phonons' widths are on average 11.7% of their frequencies. Four-phonon collisions make 15% of the scattering of those that carry the heat.", "Half of the heat is carried by phonons below 51 cm⁻¹, and nine tenths below 301, in a spectrum that reaches 750. Half is carried by free paths of over 8.0 nm, in modes that hold 0.32% of the heat capacity. Half is carried by phonons that are faster than 2.9 km/s, and half by those that live longer than 2.4 ps. These medians follow whichever modes still carry the heat, so more scattering can raise them.", "By frequency, in steps of 50 cm⁻¹ from zero, the shares of the heat are 50, 25, 5, 6, 2, 2, 2, 2 and 1%, with 5% above 450. By branch, counted from the lowest at each wavevector, the first 6 carry 16, 28, 30, 1, 1 and 2%, and the other 24 together 23%.", "These are the 8 modes with the largest shares of the heat on this mesh of 1,089 wavevectors, each with its number of equivalent wavevectors, its frequency, speed and lifetime, and their joint share: branch 3 at q = (0, 0, 1/11), ×2, 39 cm⁻¹, 5.8 km/s, 9.4 ps, 4.5%; branch 3 at q = (1/9, 0, −1/11), ×2, 48 cm⁻¹, 6.0 km/s, 7.1 ps, 4.1%; branch 3 at q = (1/9, −1/11, 0), ×2, 46 cm⁻¹, 5.8 km/s, 6.6 ps, 3.5%; branch 3 at q = (0, 1/11, 0), ×2, 39 cm⁻¹, 5.8 km/s, 6.7 ps, 3.1%; branch 2 at q = (0, 1/11, −1/11), ×2, 27 cm⁻¹, 3.5 km/s, 17 ps, 2.9%; branch 2 at q = (−1/9, 1/11, 1/11), ×2, 27 cm⁻¹, 3.4 km/s, 14 ps, 2.4%; branch 3 at q = (−1/9, 1/11, 1/11), ×2, 43 cm⁻¹, 5.5 km/s, 3.7 ps, 1.7%; branch 1 at q = (0, 1/11, −1/11), ×2, 24 cm⁻¹, 3.1 km/s, 11 ps, 1.6%. The modes nearest Γ also stand for the longer waves that the mesh misses, so their shares, and those of the lowest frequencies, depend on the mesh. The four-phonon rates are sampled at random, so the lifetime and share of a mode that is scattered mostly that way can be far off.", "It would be 9% higher without four-phonon scattering, the same with one isotope of each element, and the same by relaxation times, which treat every collision as resisting the flow. Tunnelling between modes gives 51% of it, or 0.72 W/(m K), which is left out of the shares of the heat above. Our own correction for the longest sound waves, which phono3py's mesh samples poorly, gives 9% of the conductivity. In grains of 100 nm, whose walls scatter every phonon, it is 1.31 W/(m K), or 92% as much. That includes 0.72 W/(m K) of tunnelling, which was calculated again with the walls' scattering added to the modes' widths. Of the heat in those grains, tunnelling aside, half is carried below 59 cm⁻¹ and nine tenths below 338, and the lowest three branches carry 69%. With tunnelling, the conductivity within such a grain is 1.39 W/(m K) along a, 1.27 along b and 1.28 along c. Tunnelling isn't calculated again for the mean values without four-phonon scattering and with one isotope of each element, but is held at 0.72 W/(m K).", "By the fitted force constants, the lowest optical mode at Γ is 93 cm⁻¹, with 71% of its kinetic energy on O (25% on O1 and 15% on O6) and 24% on La; and the lowest mode of the waves that double the cell, at q = (1/2, 1/2, 1/2), is 48 cm⁻¹, with 67% of its kinetic energy on La and 25% on O. A mode can be low because its atoms are heavy, so these shares needn't show which atom is held most loosely.", "At 600 K its phonons are strongly damped. Heat then also shifts their frequencies, which is left out, and can change the value by a third or more.", "A separate calculation of its harmonic spectrum, by frozen waves, found no imaginary mode at its own wavevectors."]}, "run_times": {"this_property": ["Drawing of randomly displaced supercells: 2 s on 4 vCPUs (Intel Xeon).", "r²SCAN single point, 246 runs: from 7 s (30 atoms, 9 k-points) to 24 s (50 atoms, 2×2×2 k-mesh) on 4 vCPUs (AMD EPYC), summing to 56 min.", "r²SCAN single point, 54 runs (50 atoms): from 6 s to 11 s (both of those: 9 k-points) on 16 vCPUs, summing to 7.7 min.", "r²SCAN DFPT permittivity and Born charges with their ground state (10 atoms, 4×4×4 k-mesh, further k-points of its own for the field's response): 15 s on 16 vCPUs (AMD EPYC).", "phono3py and FourPhonon, phonon Boltzmann transport with three-phonon scattering and randomly sampled four-phonon processes, after a fit of force constants to given forces (10 atoms, 1,089 three-phonon q-points): 17 min on 16 vCPUs (AMD EPYC).", "Together these used 10 vCPU-hours."]}}